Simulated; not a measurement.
{"material": "MgAu on GaAs(001)", "family": "metallic compounds on III–V and II–VI semiconductors", "design": {"semiconductor": "GaAs", "face": "(001)", "contact": "MgAu"}, "name": "MgAu on GaAs(001)", "semiconductor": "GaAs", "semiconductor_face": "(001)", "contact": "MgAu", "contact_structure": "relaxed from COD 1510230", "contact_space_group": "Pm-3m", "spin": "none, so any magnetic order is left out", "terminating_element": null, "segregated_element": null, "method": "Periodic cells of alternating semiconductor and contact, each with two interfaces and its own orientation of the contact, which takes the strain. The learned potential PET-MAD chose each cell's endings and arrangement. Our DFT code then relaxed all but the semiconductor's middle in r²SCAN (PAW, 480 eV). A barrier joins r²SCAN's Fermi level to the bulk's HSE06 band edges through the electrostatic potential in that middle, with spin–orbit coupling in the valence edge. It and the interface energy are means of the cell's two interfaces. The interface energy is against the bulk semiconductor and the strained contact, whose strain energy is the learned potential's, at the chemical potentials given, which are in the middle of any range that is left free, and against the pure element for any added atoms. That with no reservoir has each cell at the potentials that favour it least, of those that the two crystals allow. A relaxation has settled once its forces are under 0.12 eV/Å and the next step promises under 0.03 eV, or once they are under 0.35 eV/Å and two steps have gained under 0.03 eV.", "check_against_measurements": {"summary": "This method failed its comparison with measurements on such contacts. Against 47 published barriers of cleanly laid contacts on III–V crystals, nearly all pure metals and two on an antimony-covered face, it was 0.30 eV off (root mean square), and 0.19 eV too low on average. The difference between two contacts on one crystal was 0.22 eV off, which is worse than the 0.17 eV of predicting none, though the difference between two semiconductors under one metal did beat that. These compounds, the ordered alloys and interface energies are unchecked. So these values are this method's, and aren't known to be a real contact's.", "properties": {}}, "notes": ["arsenic's chemical potential is against its layers as r²SCAN relaxed them, which lie much further apart than in grey arsenic", "every interface is clean and at 0 K; the search lets the outer 3 to 4 Å of each crystal mix, which for a reactive metal can take up most or all of the contact, as that may be only 11 Å thick", "the search is short and can miss the lowest arrangement, and the barriers have no image lowering or band bending", "the k-mesh is shifted to leave out the zone's centre, so states at a band's very edge aren't sampled; a negative barrier means that the Fermi level lies in the band, and its size is rough", "VASP supplied the band edges' small steps from the k-mesh to the true extrema, and the spin–orbit shift"], "caution": "Some of these results are doubtful; see the notes after them.", "electron_barrier_eV": 0.59, "hole_barrier_eV": 0.63, "hse06_band_gap_eV": 1.23, "interface_energy_J_per_m2": 0.78, "interface_energy_with_no_reservoir_J_per_m2": 1.36, "values_are": "means over the cells", "cells_without_a_result": 0, "barrier_standard_error_eV": 0.08, "barrier_standard_error_is": "from these cells' scatter", "chemical_potentials_against_the_elements_eV": {"Ga": -0.45, "As": -0.45, "Mg": -0.61, "Au": -0.61}, "cells": [{"contact_face": "(111)", "contact_strains_percent": [4.0, 0.1], "area_angstrom2": 96.5, "formula": "As54Au30Ga48Mg36", "electron_barrier_eV": 0.7, "hole_barrier_eV": 0.52, "interface_energy_J_per_m2": 0.72, "rough_electron_barriers_at_the_semiconductors_upper_and_lower_faces_from_the_field_in_its_middle_eV": [0.64, 0.77], "k_mesh": [4, 2, 1], "largest_force_eV_per_angstrom": 0.039, "relaxation_settled": true, "thickest_mixed_layer_angstrom": 0.0, "contact_atoms": 66, "contact_atoms_over_3.6_angstrom_from_the_semiconductors": 43, "structure_from_the_learned_potential": {"lattice_angstrom": [[-8.019, 0.0, 0.0], [-4.01, -12.029, 0.0], [-1.2, -0.014, 37.187]], "species": ["Au", "Au", "Au", "Au", "Au", "Mg", "Mg", "Mg", "Mg", "Mg", "Au", "Au", "Au", "Au", "Au", "Mg", "Mg", "Mg", "Mg", "Mg", "As", "As", "As", "As", "As", "As", "Ga", "Ga", "Ga", "Ga", "Ga", "Ga", "As", "As", "As", "As", "As", "As", "Ga", "Ga", "Ga", "Ga", "Ga", "Ga", "As", "As", "As", "As", "As", "As", "Ga", "Ga", "Ga", "Ga", "Ga", "Ga", "As", "As", "As", "As", "As", "As", "Ga", "Ga", "Ga", "Ga", "Ga", "Ga", "As", "As", "As", "As", "As", "As", "Ga", "Ga", "Ga", "Ga", "Ga", "Ga", "As", "As", "As", "As", "As", "As", "Ga", "Ga", "Ga", "Ga", "Ga", "Ga", "As", "As", "As", "As", "As", "As", "Ga", "Ga", "Ga", "Ga", "Ga", "Ga", "As", "As", "As", "As", "As", "As", "Ga", "Ga", "Ga", "Ga", "Ga", "Ga", "As", "As", "As", "As", "As", "As", "Mg", "Mg", "Mg", "Mg", "Mg", "Mg", "Au", "Au", "Au", "Au", "Au", "Mg", "Mg", "Mg", "Mg", "Mg", "Au", "Au", "Au", "Au", "Au", "Mg", "Mg", "Mg", "Mg", "Mg", "Au", "Au", "Au", "Au", "Au", "Mg", "Mg", "Mg", "Mg", "Mg", "Au", "Au", "Au", "Au", "Au", "Mg", "Mg", "Mg", "Mg", "Mg"], "cartesian_positions_angstrom": [[-4.632, -9.647, -15.745], [-8.641, -2.394, -15.741], [-4.62, -4.81, -15.622], [-8.627, -7.229, -15.62], [-4.532, -0.006, -15.649], [-1.926, -4.835, -14.982], [-5.936, -7.204, -14.976], [-9.975, -9.639, -14.948], [-5.97, -2.399, -14.945], [-1.868, -0.006, -14.902], [-7.208, -9.63, -14.176], [-3.203, -2.407, -14.177], [-7.175, 0.003, -14.106], [-7.192, -4.84, -14.08], [-3.18, -7.194, -14.078], [-4.651, -9.236, -13.015], [-8.679, -2.81, -13.009], [-4.515, -0.007, -12.867], [-8.559, -7.553, -12.816], [-4.546, -4.488, -12.821], [-4.017, -6.684, -11.524], [-8.028, -5.356, -11.527], [-3.985, -2.181, -11.471], [-7.999, -9.863, -11.472], [-7.982, -1.248, -11.123], [-3.977, -10.794, -11.117], [-2.047, -6.01, -10.107], [-6.058, -6.029, -10.11], [-5.921, -1.939, -9.886], [-2.075, -1.929, -9.882], [-9.935, -10.098, -9.886], [-6.091, -10.111, -9.88], [-2.021, -4.028, -8.589], [-5.988, -4.034, -8.59], [-9.999, -8.005, -8.588], [-6.032, -8.01, -8.591], [-5.911, -0.005, -8.387], [-2.098, -0.006, -8.383], [-8.015, -4.035, -7.158], [-4.006, -7.999, -7.157], [-4.007, -4.016, -7.128], [-8.016, -8.017, -7.128], [-12.026, -12.031, -7.087], [-8.017, -12.032, -6.918], [-8.018, -6.018, -5.694], [-8.019, -2.03, -5.695], [-4.009, -6.016, -5.694], [-4.009, -2.053, -5.635], [-8.019, -9.982, -5.636], [-4.009, -10.004, -5.695], [-6.015, -10.024, -4.253], [-6.015, -6.015, -4.253], [-10.024, -10.024, -4.253], [-10.024, -6.015, -4.253], [-2.005, -2.005, -4.253], [-6.015, -2.005, -4.253], [-6.015, -8.019, -2.835], [-6.015, -4.01, -2.835], [-10.024, -8.019, -2.835], [-2.005, -4.01, -2.835], [-2.005, 0.0, -2.835], [-6.015, 0.0, -2.835], [-4.01, -12.029, -1.418], [-4.01, -8.019, -1.418], [-8.019, -12.029, -1.418], [-8.019, -8.019, -1.418], [-8.019, -4.01, -1.418], [-4.01, -4.01, -1.418], [-4.01, -10.024, 0.0], [-4.01, -6.015, 0.0], [-8.019, -10.024, 0.0], [-8.019, -6.015, 0.0], [-8.019, -2.005, 0.0], [-4.01, -2.005, 0.0], [-6.015, -2.005, 1.418], [-10.024, -10.024, 1.418], [-2.005, -2.005, 1.418], [-6.015, -10.024, 1.418], [-6.015, -6.015, 1.418], [-2.005, -6.015, 1.418], [-10.024, -12.029, 2.835], [-10.024, -8.019, 2.835], [-6.015, -12.029, 2.835], [-6.015, -8.019, 2.835], [-6.015, -4.01, 2.835], [-2.005, -4.01, 2.835], [-4.01, -4.01, 4.253], [-8.019, -12.029, 4.253], [-8.019, -4.01, 4.253], [-4.01, -12.029, 4.253], [-4.01, -8.019, 4.253], [-8.019, -8.019, 4.253], [-4.002, -2.014, 5.672], [-8.011, -10.016, 5.672], [-8.027, -2.013, 5.665], [-4.017, -10.017, 5.666], [-4.016, -6.015, 5.696], [-8.026, -6.015, 5.696], [-6.02, -2.094, 7.058], [-10.03, -9.931, 7.058], [-2.0, -2.038, 7.095], [-6.009, -9.988, 7.096], [-6.023, -6.021, 7.132], [-2.013, -6.005, 7.132], [-5.986, 0.001, 8.344], [-1.99, 0.001, 8.487], [-6.024, -8.037, 8.568], [-2.014, -3.99, 8.566], [-6.024, -4.024, 8.574], [-10.03, -8.004, 8.575], [-11.9, -12.025, 9.804], [-8.1, -12.025, 9.823], [-4.008, -3.965, 10.012], [-4.031, -8.009, 10.017], [-8.014, -8.056, 10.018], [-8.043, -4.012, 10.019], [-3.934, -10.103, 11.448], [-7.944, -1.92, 11.45], [-4.135, -1.897, 11.465], [-8.147, -10.128, 11.468], [-4.059, -5.959, 11.49], [-8.077, -6.062, 11.495], [-2.0, -0.002, 11.576], [-5.987, -0.003, 12.527], [-10.089, -7.059, 12.835], [-6.076, -4.989, 12.839], [-2.032, -2.665, 12.907], [-6.04, -9.371, 12.911], [-3.334, -9.546, 14.002], [-7.342, -2.5, 14.002], [-3.233, -0.01, 14.045], [-7.365, -7.217, 14.063], [-3.357, -4.827, 14.062], [-8.669, -9.642, 14.669], [-4.662, -2.404, 14.672], [-0.638, -0.012, 14.827], [-8.7, -4.824, 14.86], [-4.69, -7.222, 14.868], [-5.956, -0.008, 15.322], [-10.009, -7.273, 15.592], [-6.002, -4.776, 15.598], [-1.995, -2.425, 15.687], [-6.002, -9.631, 15.692], [-3.251, -9.677, 16.678], [-7.279, -7.191, 16.718], [-3.268, -4.865, 16.716], [-7.263, -2.376, 16.678], [-3.292, -0.014, 16.718], [-4.524, -7.27, 17.649], [-8.534, -4.792, 17.644], [-4.556, -2.438, 17.517], [-0.54, -0.014, 17.637], [-8.564, -9.625, 17.516], [-5.869, -0.016, 18.512], [-5.892, -9.642, 18.55], [-9.873, -7.242, 18.557], [-5.865, -4.819, 18.557], [-1.883, -2.418, 18.55], [-3.2, -9.659, 19.448], [-7.173, -7.23, 19.445], [-3.164, -4.837, 19.441], [-7.21, -2.407, 19.45], [-3.171, -0.019, 19.484], [-4.527, -2.425, 20.32], [-0.462, -0.018, 20.408], [-8.537, -9.639, 20.321], [-4.491, -7.226, 20.405], [-8.501, -4.838, 20.403]]}, "structure_relaxed_in_r2scan": {"lattice_angstrom": [[-8.019, 0.0, 0.0], [-4.01, -12.029, 0.0], [-1.206, 0.008, 37.166]], "species": ["Au", "Au", "Au", "Au", "Au", "Mg", "Mg", "Mg", "Mg", "Mg", "Au", "Au", "Au", "Au", "Au", "Mg", "Mg", "Mg", "Mg", "Mg", "As", "As", "As", "As", "As", "As", "Ga", "Ga", "Ga", "Ga", "Ga", "Ga", "As", "As", "As", "As", "As", "As", "Ga", "Ga", "Ga", "Ga", "Ga", "Ga", "As", "As", "As", "As", "As", "As", "Ga", "Ga", "Ga", "Ga", "Ga", "Ga", "As", "As", "As", "As", "As", "As", "Ga", "Ga", "Ga", "Ga", "Ga", "Ga", "As", "As", "As", "As", "As", "As", "Ga", "Ga", "Ga", "Ga", "Ga", "Ga", "As", "As", "As", "As", "As", "As", "Ga", "Ga", "Ga", "Ga", "Ga", "Ga", "As", "As", "As", "As", "As", "As", "Ga", "Ga", "Ga", "Ga", "Ga", "Ga", "As", "As", "As", "As", "As", "As", "Ga", "Ga", "Ga", "Ga", "Ga", "Ga", "As", "As", "As", "As", "As", "As", "Mg", "Mg", "Mg", "Mg", "Mg", "Mg", "Au", "Au", "Au", "Au", "Au", "Mg", "Mg", "Mg", "Mg", "Mg", "Au", "Au", "Au", "Au", "Au", "Mg", "Mg", "Mg", "Mg", "Mg", "Au", "Au", "Au", "Au", "Au", "Mg", "Mg", "Mg", "Mg", "Mg", "Au", "Au", "Au", "Au", "Au", "Mg", "Mg", "Mg", "Mg", "Mg"], "cartesian_positions_angstrom": [[-4.63, -9.66, -15.754], [-8.641, -2.369, -15.758], [-4.627, -4.813, -15.625], [-8.622, -7.211, -15.585], [-4.528, -0.005, -15.666], [-1.927, -4.82, -14.986], [-5.936, -7.219, -14.968], [-9.969, -9.635, -14.954], [-5.978, -2.406, -14.943], [-1.85, -0.004, -14.862], [-7.21, -9.629, -14.145], [-3.202, -2.392, -14.149], [-7.152, 0.014, -14.087], [-7.199, -4.848, -14.064], [-3.181, -7.177, -14.062], [-4.65, -9.252, -13.028], [-8.65, -2.776, -13.036], [-4.533, 0.001, -12.872], [-8.561, -7.556, -12.802], [-4.577, -4.472, -12.811], [-4.011, -6.661, -11.511], [-8.024, -5.366, -11.498], [-3.998, -2.165, -11.452], [-8.013, -9.868, -11.445], [-7.997, -1.248, -11.098], [-3.991, -10.787, -11.098], [-2.042, -6.005, -10.114], [-6.058, -6.033, -10.115], [-5.935, -1.94, -9.882], [-2.082, -1.927, -9.881], [-9.946, -10.097, -9.88], [-6.097, -10.113, -9.879], [-2.02, -4.025, -8.583], [-5.99, -4.038, -8.585], [-10.004, -7.997, -8.584], [-6.031, -8.011, -8.585], [-5.91, -0.004, -8.383], [-2.108, -0.005, -8.376], [-8.015, -4.038, -7.158], [-4.007, -7.994, -7.157], [-4.007, -4.011, -7.128], [-8.018, -8.021, -7.129], [-12.028, -12.032, -7.094], [-8.021, -12.031, -6.91], [-8.019, -6.02, -5.691], [-8.019, -2.029, -5.696], [-4.01, -6.012, -5.691], [-4.01, -2.054, -5.629], [-8.019, -9.978, -5.63], [-4.01, -10.003, -5.696], [-6.015, -10.024, -4.253], [-6.015, -6.015, -4.253], [-10.024, -10.024, -4.253], [-10.024, -6.015, -4.253], [-2.005, -2.005, -4.253], [-6.015, -2.005, -4.253], [-6.015, -8.019, -2.835], [-6.015, -4.01, -2.835], [-10.024, -8.019, -2.835], [-2.005, -4.01, -2.835], [-2.005, 0.0, -2.835], [-6.015, 0.0, -2.835], [-4.01, -12.029, -1.418], [-4.01, -8.019, -1.418], [-8.019, -12.029, -1.418], [-8.019, -8.019, -1.418], [-8.019, -4.01, -1.418], [-4.01, -4.01, -1.418], [-4.01, -10.024, 0.0], [-4.01, -6.015, 0.0], [-8.019, -10.024, 0.0], [-8.019, -6.015, 0.0], [-8.019, -2.005, 0.0], [-4.01, -2.005, 0.0], [-6.015, -2.005, 1.418], [-10.024, -10.024, 1.418], [-2.005, -2.005, 1.418], [-6.015, -10.024, 1.418], [-6.015, -6.015, 1.418], [-2.005, -6.015, 1.418], [-10.024, -12.029, 2.835], [-10.024, -8.019, 2.835], [-6.015, -12.029, 2.835], [-6.015, -8.019, 2.835], [-6.015, -4.01, 2.835], [-2.005, -4.01, 2.835], [-4.01, -4.01, 4.253], [-8.019, -12.029, 4.253], [-8.019, -4.01, 4.253], [-4.01, -12.029, 4.253], [-4.01, -8.019, 4.253], [-8.019, -8.019, 4.253], [-4.004, -2.013, 5.673], [-8.014, -10.015, 5.673], [-8.026, -2.011, 5.665], [-4.016, -10.017, 5.666], [-4.019, -6.014, 5.694], [-8.03, -6.014, 5.692], [-6.022, -2.09, 7.069], [-10.031, -9.936, 7.07], [-1.999, -2.033, 7.097], [-6.009, -9.99, 7.098], [-6.028, -6.017, 7.132], [-2.016, -6.006, 7.133], [-5.994, 0.002, 8.362], [-1.993, 0.003, 8.484], [-6.031, -8.03, 8.559], [-2.016, -3.991, 8.558], [-6.03, -4.026, 8.579], [-10.038, -7.997, 8.578], [-11.909, -12.025, 9.822], [-8.106, -12.027, 9.838], [-4.006, -3.969, 10.014], [-4.045, -8.008, 10.018], [-8.018, -8.054, 10.019], [-8.053, -4.012, 10.023], [-3.97, -10.086, 11.43], [-7.972, -1.922, 11.443], [-4.153, -1.916, 11.457], [-8.164, -10.117, 11.457], [-4.075, -5.956, 11.478], [-8.094, -6.064, 11.479], [-2.022, -0.004, 11.609], [-5.955, -0.003, 12.567], [-10.094, -7.077, 12.814], [-6.088, -4.976, 12.812], [-2.051, -2.655, 12.925], [-6.062, -9.388, 12.926], [-3.3, -9.596, 13.962], [-7.304, -2.512, 13.966], [-3.205, -0.019, 14.067], [-7.344, -7.208, 14.041], [-3.349, -4.86, 14.025], [-8.65, -9.636, 14.646], [-4.634, -2.408, 14.649], [-0.616, -0.016, 14.81], [-8.701, -4.815, 14.836], [-4.681, -7.242, 14.849], [-5.922, -0.014, 15.391], [-9.997, -7.269, 15.596], [-5.998, -4.78, 15.583], [-1.96, -2.41, 15.726], [-5.99, -9.648, 15.717], [-3.235, -9.683, 16.647], [-7.274, -7.175, 16.704], [-3.27, -4.878, 16.692], [-7.242, -2.366, 16.656], [-3.277, -0.012, 16.744], [-4.528, -7.324, 17.629], [-8.542, -4.733, 17.615], [-4.547, -2.449, 17.499], [-0.512, -0.012, 17.611], [-8.567, -9.592, 17.5], [-5.858, -0.016, 18.51], [-5.887, -9.661, 18.559], [-9.87, -7.225, 18.558], [-5.866, -4.826, 18.549], [-1.879, -2.398, 18.56], [-3.184, -9.646, 19.399], [-7.165, -7.259, 19.438], [-3.168, -4.805, 19.414], [-7.208, -2.421, 19.419], [-3.185, -0.018, 19.505], [-4.535, -2.422, 20.315], [-0.453, -0.009, 20.396], [-8.545, -9.629, 20.323], [-4.479, -7.218, 20.396], [-8.506, -4.834, 20.395]]}}, {"contact_face": "(100)", "contact_strains_percent": [-3.1, -3.1], "area_angstrom2": 80.4, "formula": "As45Au32Ga40Mg42", "electron_barrier_eV": 0.37, "hole_barrier_eV": 0.85, "interface_energy_J_per_m2": 0.74, "k_mesh": [4, 4, 1], "largest_force_eV_per_angstrom": 0.035, "relaxation_settled": true, "thickest_mixed_layer_angstrom": 1.1, "contact_atoms": 74, "contact_atoms_over_3.6_angstrom_from_the_semiconductors": 56, "structure_from_the_learned_potential": {"lattice_angstrom": [[4.01, 8.019, 0.0], [-8.019, 4.01, 0.0], [1.118, 4.208, 40.625]], "species": ["Au", "Au", "Au", "Au", "Au", "Au", "Au", "Au", "Mg", "Mg", "Mg", "Mg", "Mg", "Mg", "Mg", "Mg", "As", "As", "As", "As", "As", "Mg", "Ga", "Ga", "Ga", "Ga", "Ga", "As", "As", "As", "As", "As", "Ga", "Ga", "Ga", "Ga", "Ga", "As", "As", "As", "As", "As", "Ga", "Ga", "Ga", "Ga", "Ga", "As", "As", "As", "As", "As", "Ga", "Ga", "Ga", "Ga", "Ga", "As", "As", "As", "As", "As", "Ga", "Ga", "Ga", "Ga", "Ga", "As", "As", "As", "As", "As", "Ga", "Ga", "Ga", "Ga", "Ga", "As", "As", "As", "As", "As", "Ga", "Ga", "Ga", "Ga", "Ga", "As", "As", "As", "As", "As", "Ga", "Ga", "Ga", "Ga", "Ga", "Mg", "As", "As", "As", "As", "As", "Mg", "Mg", "Mg", "Mg", "Mg", "Mg", "Mg", "Mg", "Au", "Au", "Au", "Au", "Au", "Au", "Au", "Au", "Mg", "Mg", "Mg", "Mg", "Mg", "Mg", "Mg", "Mg", "Au", "Au", "Au", "Au", "Au", "Au", "Au", "Au", "Mg", "Mg", "Mg", "Mg", "Mg", "Mg", "Mg", "Mg", "Au", "Au", "Au", "Au", "Au", "Au", "Au", "Au", "Mg", "Mg", "Mg", "Mg", "Mg", "Mg", "Mg", "Mg"], "cartesian_positions_angstrom": [[0.462, 3.571, -15.203], [-4.603, 8.474, -15.206], [-3.463, 5.5, -15.147], [-0.691, 6.571, -15.128], [2.247, 7.576, -15.105], [-6.362, 4.487, -15.094], [-1.512, 9.504, -15.024], [-2.586, 2.573, -15.022], [-3.615, 10.605, -13.72], [-0.511, 1.452, -13.703], [1.521, 5.511, -13.537], [-5.655, 6.539, -13.493], [-4.466, 3.649, -13.266], [0.36, 8.382, -13.261], [-2.766, 7.633, -13.291], [-1.366, 4.462, -13.272], [-3.924, 5.855, -11.594], [-0.081, 6.169, -11.562], [-4.009, 2.016, -11.346], [0.009, 2.377, -11.362], [-4.006, 9.645, -11.367], [-4.007, 12.024, -10.487], [1.874, 5.888, -10.035], [-5.871, 6.112, -10.034], [-2.01, 6.01, -10.008], [-1.934, 9.888, -9.925], [-2.073, 2.136, -9.926], [2.018, 8.002, -8.586], [-6.023, 4.014, -8.579], [-6.01, 8.008, -8.497], [-2.006, 7.949, -8.49], [-2.003, 4.072, -8.489], [-8.02, 4.009, -7.09], [0.004, 7.996, -7.1], [-4.012, 4.028, -7.095], [0.002, 3.996, -7.08], [-4.008, 8.028, -7.076], [-4.009, 2.001, -5.704], [-4.026, 6.018, -5.673], [-4.003, 10.029, -5.675], [-0.007, 1.996, -5.675], [0.018, 6.006, -5.676], [2.005, 6.015, -4.253], [-2.005, 2.005, -4.253], [-2.005, 6.015, -4.253], [-2.005, 10.024, -4.253], [-6.015, 6.015, -4.253], [2.005, 8.019, -2.835], [-2.005, 4.01, -2.835], [-2.005, 8.019, -2.835], [-6.015, 4.01, -2.835], [2.005, 4.01, -2.835], [-4.01, 8.019, -1.418], [4.01, 8.019, -1.418], [0.0, 4.01, -1.418], [0.0, 8.019, -1.418], [-4.01, 4.01, -1.418], [-4.01, 10.024, 0.0], [0.0, 2.005, 0.0], [0.0, 6.015, 0.0], [-4.01, 2.005, 0.0], [-4.01, 6.015, 0.0], [-2.005, 6.015, 1.418], [-2.005, 10.024, 1.418], [-6.015, 6.015, 1.418], [2.005, 6.015, 1.418], [-2.005, 2.005, 1.418], [-2.005, 8.019, 2.835], [-6.015, 4.01, 2.835], [2.005, 4.01, 2.835], [2.005, 8.019, 2.835], [-2.005, 4.01, 2.835], [0.0, 4.01, 4.253], [0.0, 8.019, 4.253], [-4.01, 4.01, 4.253], [-4.01, 8.019, 4.253], [0.0, 0.0, 4.253], [0.008, 6.009, 5.675], [-4.016, 1.986, 5.676], [-4.003, 6.03, 5.671], [-4.016, 10.032, 5.675], [-0.006, 2.004, 5.702], [-5.999, 6.018, 7.086], [-1.993, 6.016, 7.076], [-2.016, 10.026, 7.079], [2.007, 6.025, 7.091], [-2.029, 2.004, 7.104], [-5.945, 4.015, 8.485], [-2.07, 4.017, 8.491], [-2.014, 8.018, 8.495], [-6.014, 8.028, 8.568], [1.988, 8.011, 8.597], [-0.132, 3.939, 9.925], [-7.877, 4.08, 9.926], [-4.009, 4.042, 10.009], [-3.922, 7.877, 10.016], [-0.133, 8.154, 10.044], [2.009, 6.012, 10.483], [-3.622, 10.009, 11.354], [-0.365, 6.01, 11.357], [0.042, 2.006, 11.35], [-3.859, 2.108, 11.542], [-4.161, 5.953, 11.616], [-5.47, 3.56, 13.284], [-2.328, 4.928, 13.306], [-1.643, 1.774, 13.25], [-6.371, 6.599, 13.275], [-3.466, 7.826, 13.44], [-0.491, 8.69, 13.613], [-4.53, 10.701, 13.67], [0.603, 5.781, 13.728], [-0.467, 3.642, 15.012], [-7.406, 4.716, 15.037], [-5.499, 8.517, 15.073], [-3.399, 2.874, 15.121], [1.602, 7.913, 15.116], [-4.474, 5.651, 15.174], [-1.549, 6.778, 15.196], [-2.448, 9.742, 15.218], [0.554, 5.734, 16.82], [-6.504, 6.68, 16.886], [-3.507, 7.715, 16.912], [-2.427, 4.746, 16.903], [-1.417, 1.76, 16.885], [-4.488, 10.723, 16.852], [-5.464, 3.721, 16.897], [-0.41, 8.794, 16.887], [1.576, 7.738, 18.529], [-5.505, 8.719, 18.542], [-2.465, 9.733, 18.568], [-1.428, 6.759, 18.547], [-0.441, 3.75, 18.593], [-7.48, 4.696, 18.599], [-4.48, 5.714, 18.646], [-3.433, 2.758, 18.629], [0.578, 5.741, 20.318], [-6.493, 6.74, 20.333], [-3.461, 7.735, 20.301], [-2.431, 4.758, 20.324], [-1.444, 1.718, 20.328], [-4.48, 10.719, 20.318], [-5.492, 3.721, 20.318], [-0.42, 8.727, 20.29], [1.576, 7.723, 22.087], [-5.45, 8.703, 22.095], [-2.43, 9.714, 21.99], [-1.411, 6.74, 22.031], [-0.453, 3.753, 22.094], [-7.493, 4.729, 22.08], [-4.486, 5.734, 22.023], [-3.477, 2.742, 21.992], [0.57, 5.713, 23.794], [-6.47, 6.739, 23.796], [-3.403, 7.692, 23.741], [-2.494, 4.768, 23.742], [-1.494, 1.769, 23.738], [-4.42, 10.689, 23.733], [-5.469, 3.741, 23.733], [-0.435, 8.73, 23.739]]}, "structure_relaxed_in_r2scan": {"lattice_angstrom": [[4.01, 8.019, 0.0], [-8.019, 4.01, 0.0], [1.129, 4.211, 40.663]], "species": ["Au", "Au", "Au", "Au", "Au", "Au", "Au", "Au", "Mg", "Mg", "Mg", "Mg", "Mg", "Mg", "Mg", "Mg", "As", "As", "As", "As", "As", "Mg", "Ga", "Ga", "Ga", "Ga", "Ga", "As", "As", "As", "As", "As", "Ga", "Ga", "Ga", "Ga", "Ga", "As", "As", "As", "As", "As", "Ga", "Ga", "Ga", "Ga", "Ga", "As", "As", "As", "As", "As", "Ga", "Ga", "Ga", "Ga", "Ga", "As", "As", "As", "As", "As", "Ga", "Ga", "Ga", "Ga", "Ga", "As", "As", "As", "As", "As", "Ga", "Ga", "Ga", "Ga", "Ga", "As", "As", "As", "As", "As", "Ga", "Ga", "Ga", "Ga", "Ga", "As", "As", "As", "As", "As", "Ga", "Ga", "Ga", "Ga", "Ga", "Mg", "As", "As", "As", "As", "As", "Mg", "Mg", "Mg", "Mg", "Mg", "Mg", "Mg", "Mg", "Au", "Au", "Au", "Au", "Au", "Au", "Au", "Au", "Mg", "Mg", "Mg", "Mg", "Mg", "Mg", "Mg", "Mg", "Au", "Au", "Au", "Au", "Au", "Au", "Au", "Au", "Mg", "Mg", "Mg", "Mg", "Mg", "Mg", "Mg", "Mg", "Au", "Au", "Au", "Au", "Au", "Au", "Au", "Au", "Mg", "Mg", "Mg", "Mg", "Mg", "Mg", "Mg", "Mg"], "cartesian_positions_angstrom": [[0.45, 3.578, -15.238], [-4.606, 8.46, -15.228], [-3.435, 5.492, -15.177], [-0.721, 6.583, -15.156], [2.242, 7.594, -15.116], [-6.364, 4.48, -15.094], [-1.537, 9.501, -15.049], [-2.581, 2.576, -15.053], [-3.624, 10.609, -13.694], [-0.516, 1.455, -13.678], [1.514, 5.517, -13.57], [-5.666, 6.544, -13.511], [-4.467, 3.658, -13.243], [0.352, 8.376, -13.238], [-2.806, 7.655, -13.276], [-1.342, 4.451, -13.268], [-3.966, 5.861, -11.57], [-0.04, 6.179, -11.546], [-4.005, 2.02, -11.322], [-0.013, 2.395, -11.323], [-3.978, 9.638, -11.326], [-4.004, 12.03, -10.518], [1.895, 5.897, -10.021], [-5.891, 6.118, -10.012], [-2.007, 6.015, -10.039], [-1.93, 9.903, -9.918], [-2.068, 2.129, -9.918], [2.01, 8.005, -8.564], [-6.012, 4.019, -8.556], [-6.01, 8.016, -8.472], [-2.006, 7.951, -8.489], [-2.001, 4.08, -8.489], [-8.018, 4.011, -7.101], [-0.005, 7.99, -7.096], [-3.998, 4.036, -7.092], [-0.003, 3.999, -7.08], [-4.0, 8.029, -7.078], [-4.009, 2.003, -5.694], [-4.021, 6.024, -5.661], [-4.003, 10.034, -5.668], [-0.006, 1.997, -5.668], [0.014, 6.005, -5.662], [2.005, 6.015, -4.253], [-2.005, 2.005, -4.253], [-2.005, 6.015, -4.253], [-2.005, 10.024, -4.253], [-6.015, 6.015, -4.253], [2.005, 8.019, -2.835], [-2.005, 4.01, -2.835], [-2.005, 8.019, -2.835], [-6.015, 4.01, -2.835], [2.005, 4.01, -2.835], [-4.01, 8.019, -1.418], [4.01, 8.019, -1.418], [0.0, 4.01, -1.418], [0.0, 8.019, -1.418], [-4.01, 4.01, -1.418], [-4.01, 10.024, 0.0], [0.0, 2.005, 0.0], [0.0, 6.015, 0.0], [-4.01, 2.005, 0.0], [-4.01, 6.015, 0.0], [-2.005, 6.015, 1.418], [-2.005, 10.024, 1.418], [-6.015, 6.015, 1.418], [2.005, 6.015, 1.418], [-2.005, 2.005, 1.418], [-2.005, 8.019, 2.835], [-6.015, 4.01, 2.835], [2.005, 4.01, 2.835], [2.005, 8.019, 2.835], [-2.005, 4.01, 2.835], [0.0, 4.01, 4.253], [0.0, 8.019, 4.253], [-4.01, 4.01, 4.253], [-4.01, 8.019, 4.253], [0.0, 0.0, 4.253], [0.01, 6.01, 5.668], [-4.022, 1.99, 5.663], [-4.002, 6.026, 5.657], [-4.018, 10.032, 5.666], [-0.009, 2.004, 5.692], [-5.994, 6.005, 7.081], [-1.996, 6.007, 7.073], [-2.019, 10.029, 7.082], [2.007, 6.022, 7.099], [-2.038, 2.013, 7.1], [-5.947, 4.013, 8.484], [-2.079, 4.018, 8.487], [-2.022, 8.014, 8.469], [-6.016, 8.016, 8.54], [1.983, 8.019, 8.571], [-0.122, 3.937, 9.908], [-7.893, 4.076, 9.918], [-4.015, 4.036, 10.038], [-3.932, 7.895, 10.0], [-0.139, 8.135, 10.023], [2.004, 6.013, 10.507], [-3.621, 10.023, 11.315], [-0.384, 5.985, 11.309], [0.038, 2.009, 11.317], [-3.851, 2.065, 11.519], [-4.174, 5.986, 11.598], [-5.481, 3.535, 13.279], [-2.307, 4.958, 13.275], [-1.655, 1.771, 13.212], [-6.381, 6.596, 13.254], [-3.463, 7.827, 13.458], [-0.484, 8.687, 13.625], [-4.525, 10.697, 13.648], [0.614, 5.78, 13.682], [-0.481, 3.661, 15.012], [-7.398, 4.695, 15.059], [-5.505, 8.514, 15.077], [-3.395, 2.896, 15.137], [1.614, 7.914, 15.105], [-4.496, 5.631, 15.204], [-1.543, 6.77, 15.215], [-2.437, 9.744, 15.241], [0.559, 5.732, 16.805], [-6.5, 6.688, 16.883], [-3.509, 7.713, 16.903], [-2.432, 4.747, 16.908], [-1.418, 1.751, 16.874], [-4.489, 10.732, 16.841], [-5.457, 3.712, 16.915], [-0.404, 8.79, 16.881], [1.564, 7.727, 18.512], [-5.497, 8.741, 18.522], [-2.48, 9.735, 18.55], [-1.422, 6.75, 18.515], [-0.438, 3.747, 18.567], [-7.476, 4.714, 18.572], [-4.475, 5.719, 18.637], [-3.416, 2.747, 18.616], [0.573, 5.742, 20.325], [-6.488, 6.743, 20.344], [-3.46, 7.737, 20.307], [-2.429, 4.754, 20.336], [-1.439, 1.711, 20.339], [-4.475, 10.729, 20.327], [-5.49, 3.721, 20.325], [-0.425, 8.724, 20.288], [1.577, 7.713, 22.136], [-5.472, 8.724, 22.126], [-2.433, 9.717, 22.021], [-1.424, 6.729, 22.077], [-0.436, 3.749, 22.131], [-7.49, 4.742, 22.129], [-4.469, 5.747, 22.058], [-3.474, 2.726, 22.016], [0.567, 5.711, 23.822], [-6.46, 6.744, 23.824], [-3.415, 7.703, 23.763], [-2.489, 4.757, 23.762], [-1.489, 1.78, 23.766], [-4.415, 10.683, 23.761], [-5.467, 3.746, 23.737], [-0.431, 8.732, 23.743]]}}, {"contact_face": "(110)", "contact_strains_percent": [6.2, 0.1], "area_angstrom2": 96.5, "formula": "As54Au32Ga48Mg37", "electron_barrier_eV": 0.68, "hole_barrier_eV": 0.54, "interface_energy_J_per_m2": 0.79, "k_mesh": [6, 2, 1], "largest_force_eV_per_angstrom": 0.053, "relaxation_settled": true, "thickest_mixed_layer_angstrom": 0.2, "contact_atoms": 69, "contact_atoms_over_3.6_angstrom_from_the_semiconductors": 48, "structure_from_the_learned_potential": {"lattice_angstrom": [[4.01, 4.01, 0.0], [-12.029, 12.029, 0.0], [-5.724, 4.186, 37.838]], "species": ["Mg", "Mg", "Mg", "Mg", "Mg", "Mg", "Au", "Au", "Au", "Au", "Au", "Au", "Au", "Au", "Au", "Mg", "Mg", "Mg", "Mg", "Mg", "Mg", "As", "As", "As", "As", "As", "As", "Ga", "Ga", "Ga", "Ga", "Ga", "Ga", "As", "As", "As", "As", "As", "As", "Ga", "Ga", "Ga", "Ga", "Ga", "Ga", "As", "As", "As", "As", "As", "As", "Ga", "Ga", "Ga", "Ga", "Ga", "Ga", "As", "As", "As", "As", "As", "As", "Ga", "Ga", "Ga", "Ga", "Ga", "Ga", "As", "As", "As", "As", "As", "As", "Ga", "Ga", "Ga", "Ga", "Ga", "Ga", "As", "As", "As", "As", "As", "As", "Ga", "Ga", "Ga", "Ga", "Ga", "Ga", "As", "As", "As", "As", "As", "As", "Ga", "Ga", "Ga", "Ga", "Ga", "Ga", "As", "As", "As", "As", "As", "As", "Ga", "Ga", "Ga", "Ga", "Ga", "Ga", "As", "As", "As", "Mg", "As", "As", "As", "Mg", "Mg", "Mg", "Mg", "Au", "Au", "Mg", "Mg", "Au", "Au", "Au", "Au", "Au", "Au", "Au", "Au", "Au", "Mg", "Mg", "Mg", "Mg", "Mg", "Mg", "Au", "Au", "Au", "Au", "Au", "Au", "Mg", "Mg", "Mg", "Mg", "Mg", "Mg", "Au", "Au", "Au", "Au", "Au", "Au", "Mg", "Mg", "Mg", "Mg", "Mg", "Mg"], "cartesian_positions_angstrom": [[-3.246, 6.958, -15.71], [-5.779, 12.233, -15.477], [0.251, 6.245, -15.433], [-6.596, 7.664, -15.544], [-0.36, 1.807, -15.327], [-9.098, 13.12, -15.312], [-1.083, 8.848, -15.433], [-4.475, 9.611, -15.498], [-7.883, 10.281, -15.354], [-7.131, 15.245, -15.286], [-1.839, 4.22, -15.221], [1.752, 3.744, -15.158], [-1.715, 6.637, -13.57], [-4.782, 7.464, -13.525], [-7.489, 12.151, -13.316], [-9.629, 10.298, -13.144], [-6.053, 9.837, -13.167], [-2.734, 9.403, -13.247], [-0.052, 4.094, -13.051], [3.457, 3.743, -12.96], [-3.595, 4.38, -12.984], [-0.002, 1.915, -11.632], [0.071, 6.175, -11.488], [-7.927, 13.745, -11.436], [-4.096, 6.366, -11.341], [-7.97, 9.222, -11.251], [-4.07, 10.676, -11.242], [-10.087, 13.948, -10.092], [-1.913, 2.038, -10.06], [-1.939, 6.128, -10.035], [-6.026, 13.888, -9.86], [-6.014, 6.115, -9.835], [-6.017, 9.981, -9.785], [2.005, 3.979, -8.654], [-1.977, 4.057, -8.621], [-10.026, 11.982, -8.576], [-1.993, 8.061, -8.516], [-6.084, 11.974, -8.383], [-5.967, 8.031, -8.352], [0.015, 4.013, -7.17], [3.972, 3.995, -7.165], [-3.955, 4.013, -7.142], [-8.105, 12.036, -7.037], [-4.023, 12.026, -7.028], [-3.935, 8.009, -7.016], [-8.038, 10.028, -5.646], [-8.034, 14.057, -5.673], [-3.992, 5.984, -5.66], [-4.0, 10.021, -5.638], [-0.001, 1.999, -5.722], [0.013, 6.01, -5.708], [-6.015, 6.015, -4.253], [-6.015, 10.024, -4.253], [-2.005, 2.005, -4.253], [-2.005, 6.015, -4.253], [-10.024, 10.024, -4.253], [-10.024, 14.034, -4.253], [-6.015, 8.019, -2.835], [-6.015, 12.029, -2.835], [-2.005, 4.01, -2.835], [-2.005, 8.019, -2.835], [-10.024, 12.029, -2.835], [2.005, 4.01, -2.835], [-4.01, 4.01, -1.418], [-4.01, 8.019, -1.418], [0.0, 0.0, -1.418], [0.0, 4.01, -1.418], [-8.019, 8.019, -1.418], [-8.019, 12.029, -1.418], [-4.01, 6.015, 0.0], [-4.01, 10.024, 0.0], [0.0, 2.005, 0.0], [0.0, 6.015, 0.0], [-8.019, 10.024, 0.0], [-8.019, 14.034, 0.0], [-2.005, 2.005, 1.418], [-2.005, 6.015, 1.418], [-10.024, 10.024, 1.418], [2.005, 2.005, 1.418], [-6.015, 6.015, 1.418], [-6.015, 10.024, 1.418], [-2.005, 4.01, 2.835], [-2.005, 8.019, 2.835], [-10.024, 12.029, 2.835], [2.005, 4.01, 2.835], [-6.015, 8.019, 2.835], [-6.015, 12.029, 2.835], [0.0, 0.0, 4.253], [0.0, 4.01, 4.253], [-8.019, 8.019, 4.253], [-8.019, 12.029, 4.253], [-4.01, 4.01, 4.253], [-4.01, 8.019, 4.253], [-0.005, 2.009, 5.694], [0.034, 6.005, 5.689], [-8.049, 10.022, 5.655], [-8.065, 14.044, 5.676], [-3.985, 6.011, 5.668], [-4.003, 10.022, 5.669], [-6.038, 10.005, 7.039], [-10.066, 10.087, 7.058], [-5.992, 6.027, 7.07], [-1.974, 5.941, 7.083], [1.977, 2.029, 7.144], [-1.98, 2.007, 7.157], [-6.137, 12.042, 8.389], [-1.887, 7.986, 8.426], [-6.022, 8.031, 8.493], [-10.045, 12.034, 8.563], [2.006, 4.021, 8.607], [-1.97, 4.007, 8.619], [-4.218, 12.0, 9.786], [-3.831, 8.018, 9.792], [-8.019, 11.963, 9.963], [0.0, 8.038, 10.015], [-8.013, 16.015, 10.034], [0.034, 4.135, 10.087], [-3.959, 10.037, 11.274], [-8.035, 9.913, 11.33], [-4.159, 6.101, 11.356], [-5.988, 8.198, 11.441], [-8.048, 13.924, 11.508], [0.02, 2.033, 11.517], [-0.044, 6.142, 11.641], [-2.31, 5.68, 13.084], [-5.494, 10.646, 13.37], [-2.118, 9.776, 13.289], [3.815, 3.944, 13.292], [-1.918, 2.528, 13.269], [-10.052, 13.784, 13.323], [-8.877, 11.177, 13.439], [0.448, 4.17, 13.352], [-6.733, 13.126, 13.619], [-4.171, 7.856, 13.757], [-7.277, 8.535, 13.815], [-1.426, 4.652, 15.414], [-10.603, 11.709, 15.515], [2.128, 3.968, 15.487], [-3.712, 10.212, 15.63], [-4.433, 5.403, 15.563], [-7.158, 10.961, 15.671], [0.578, 6.688, 15.51], [-0.044, 2.121, 15.551], [-8.468, 13.552, 15.682], [-2.441, 7.498, 15.775], [-5.1, 12.902, 15.802], [-5.715, 8.192, 15.906], [-1.698, 2.528, 17.813], [1.755, 1.824, 17.801], [-0.77, 7.164, 17.996], [-7.427, 8.494, 18.078], [-4.06, 7.799, 18.088], [-6.819, 13.054, 17.967], [0.379, 4.453, 17.751], [3.732, 3.85, 17.791], [-2.819, 5.175, 17.888], [-5.393, 10.497, 17.916], [-2.077, 9.838, 17.941], [-8.928, 11.177, 17.88], [2.076, 4.23, 20.016], [-10.67, 11.712, 19.994], [-1.162, 4.868, 20.175], [-3.755, 10.188, 20.226], [-4.414, 5.577, 20.249], [-7.138, 10.785, 20.094], [0.063, 2.217, 20.087], [-8.523, 13.574, 20.095], [0.837, 6.871, 20.241], [-5.759, 8.189, 20.308], [-2.403, 7.561, 20.273], [-5.16, 12.812, 20.19]]}, "structure_relaxed_in_r2scan": {"lattice_angstrom": [[4.01, 4.01, 0.0], [-12.029, 12.029, 0.0], [-5.751, 4.184, 37.846]], "species": ["Mg", "Mg", "Mg", "Mg", "Mg", "Mg", "Au", "Au", "Au", "Au", "Au", "Au", "Au", "Au", "Au", "Mg", "Mg", "Mg", "Mg", "Mg", "Mg", "As", "As", "As", "As", "As", "As", "Ga", "Ga", "Ga", "Ga", "Ga", "Ga", "As", "As", "As", "As", "As", "As", "Ga", "Ga", "Ga", "Ga", "Ga", "Ga", "As", "As", "As", "As", "As", "As", "Ga", "Ga", "Ga", "Ga", "Ga", "Ga", "As", "As", "As", "As", "As", "As", "Ga", "Ga", "Ga", "Ga", "Ga", "Ga", "As", "As", "As", "As", "As", "As", "Ga", "Ga", "Ga", "Ga", "Ga", "Ga", "As", "As", "As", "As", "As", "As", "Ga", "Ga", "Ga", "Ga", "Ga", "Ga", "As", "As", "As", "As", "As", "As", "Ga", "Ga", "Ga", "Ga", "Ga", "Ga", "As", "As", "As", "As", "As", "As", "Ga", "Ga", "Ga", "Ga", "Ga", "Ga", "As", "As", "As", "Mg", "As", "As", "As", "Mg", "Mg", "Mg", "Mg", "Au", "Au", "Mg", "Mg", "Au", "Au", "Au", "Au", "Au", "Au", "Au", "Au", "Au", "Mg", "Mg", "Mg", "Mg", "Mg", "Mg", "Au", "Au", "Au", "Au", "Au", "Au", "Mg", "Mg", "Mg", "Mg", "Mg", "Mg", "Au", "Au", "Au", "Au", "Au", "Au", "Mg", "Mg", "Mg", "Mg", "Mg", "Mg"], "cartesian_positions_angstrom": [[-3.29, 6.92, -15.687], [-5.741, 12.22, -15.469], [0.273, 6.259, -15.444], [-6.544, 7.648, -15.503], [-0.352, 1.836, -15.336], [-9.074, 13.137, -15.312], [-1.124, 8.81, -15.46], [-4.409, 9.584, -15.444], [-7.835, 10.277, -15.347], [-7.117, 15.276, -15.32], [-1.835, 4.285, -15.243], [1.75, 3.766, -15.193], [-1.716, 6.663, -13.555], [-4.72, 7.521, -13.415], [-7.483, 12.162, -13.29], [-9.618, 10.305, -13.149], [-6.037, 9.858, -13.153], [-2.672, 9.439, -13.19], [-0.038, 4.08, -13.048], [3.484, 3.758, -12.991], [-3.554, 4.347, -13.004], [-0.024, 1.912, -11.596], [0.027, 6.163, -11.472], [-7.952, 13.79, -11.417], [-4.091, 6.25, -11.308], [-7.971, 9.221, -11.217], [-4.086, 10.711, -11.206], [-10.101, 13.943, -10.09], [-1.929, 2.033, -10.055], [-1.946, 6.115, -10.008], [-6.037, 13.891, -9.864], [-6.03, 6.118, -9.825], [-6.03, 9.993, -9.774], [1.994, 3.975, -8.647], [-1.986, 4.049, -8.6], [-10.039, 11.982, -8.572], [-2.003, 8.061, -8.501], [-6.1, 11.98, -8.376], [-5.96, 8.036, -8.348], [0.014, 4.007, -7.163], [3.966, 3.993, -7.167], [-3.963, 4.013, -7.135], [-8.12, 12.035, -7.037], [-4.027, 12.027, -7.038], [-3.936, 8.007, -7.009], [-8.038, 10.027, -5.644], [-8.035, 14.057, -5.671], [-3.996, 5.984, -5.656], [-4.002, 10.024, -5.637], [-0.002, 1.997, -5.714], [0.008, 6.008, -5.702], [-6.015, 6.015, -4.253], [-6.015, 10.024, -4.253], [-2.005, 2.005, -4.253], [-2.005, 6.015, -4.253], [-10.024, 10.024, -4.253], [-10.024, 14.034, -4.253], [-6.015, 8.019, -2.835], [-6.015, 12.029, -2.835], [-2.005, 4.01, -2.835], [-2.005, 8.019, -2.835], [-10.024, 12.029, -2.835], [2.005, 4.01, -2.835], [-4.01, 4.01, -1.418], [-4.01, 8.019, -1.418], [0.0, 0.0, -1.418], [0.0, 4.01, -1.418], [-8.019, 8.019, -1.418], [-8.019, 12.029, -1.418], [-4.01, 6.015, 0.0], [-4.01, 10.024, 0.0], [0.0, 2.005, 0.0], [0.0, 6.015, 0.0], [-8.019, 10.024, 0.0], [-8.019, 14.034, 0.0], [-2.005, 2.005, 1.418], [-2.005, 6.015, 1.418], [-10.024, 10.024, 1.418], [2.005, 2.005, 1.418], [-6.015, 6.015, 1.418], [-6.015, 10.024, 1.418], [-2.005, 4.01, 2.835], [-2.005, 8.019, 2.835], [-10.024, 12.029, 2.835], [2.005, 4.01, 2.835], [-6.015, 8.019, 2.835], [-6.015, 12.029, 2.835], [0.0, 0.0, 4.253], [0.0, 4.01, 4.253], [-8.019, 8.019, 4.253], [-8.019, 12.029, 4.253], [-4.01, 4.01, 4.253], [-4.01, 8.019, 4.253], [-0.003, 2.008, 5.695], [0.035, 6.002, 5.687], [-8.047, 10.023, 5.651], [-8.064, 14.044, 5.674], [-3.983, 6.012, 5.664], [-4.001, 10.022, 5.664], [-6.035, 10.006, 7.035], [-10.063, 10.09, 7.058], [-5.989, 6.021, 7.066], [-1.974, 5.941, 7.086], [1.982, 2.019, 7.152], [-1.983, 2.001, 7.161], [-6.128, 12.044, 8.373], [-1.876, 7.988, 8.42], [-6.014, 8.03, 8.479], [-10.038, 12.026, 8.566], [2.014, 4.013, 8.606], [-1.978, 4.003, 8.612], [-4.204, 11.994, 9.768], [-3.824, 8.012, 9.784], [-7.999, 11.956, 9.954], [0.002, 8.031, 10.026], [-8.007, 16.003, 10.049], [0.03, 4.124, 10.074], [-3.941, 10.033, 11.241], [-8.062, 9.902, 11.313], [-4.152, 6.115, 11.353], [-5.981, 8.192, 11.435], [-8.051, 13.902, 11.496], [0.023, 2.03, 11.502], [-0.084, 6.113, 11.597], [-2.301, 5.698, 13.087], [-5.476, 10.688, 13.316], [-2.15, 9.765, 13.297], [3.809, 3.922, 13.306], [-1.921, 2.495, 13.251], [-10.082, 13.81, 13.358], [-8.844, 11.259, 13.394], [0.446, 4.167, 13.33], [-6.662, 13.177, 13.566], [-4.19, 7.844, 13.764], [-7.246, 8.581, 13.786], [-1.416, 4.615, 15.415], [-10.564, 11.652, 15.525], [2.098, 4.005, 15.521], [-3.792, 10.294, 15.655], [-4.388, 5.355, 15.528], [-7.15, 10.992, 15.641], [0.6, 6.638, 15.499], [-0.027, 2.104, 15.507], [-8.463, 13.564, 15.634], [-2.453, 7.524, 15.77], [-5.092, 12.937, 15.778], [-5.737, 8.215, 15.905], [-1.63, 2.495, 17.776], [1.734, 1.817, 17.736], [-0.751, 7.153, 17.958], [-7.454, 8.485, 18.065], [-4.089, 7.809, 18.084], [-6.827, 13.113, 17.927], [0.4, 4.443, 17.778], [3.731, 3.832, 17.781], [-2.801, 5.163, 17.893], [-5.454, 10.524, 17.939], [-2.092, 9.844, 17.923], [-8.909, 11.2, 17.876], [2.122, 4.302, 20.079], [-10.681, 11.676, 20.002], [-1.179, 4.965, 20.206], [-3.779, 10.136, 20.234], [-4.408, 5.594, 20.256], [-7.188, 10.75, 20.157], [0.131, 2.24, 20.091], [-8.543, 13.555, 20.091], [0.873, 6.9, 20.225], [-5.805, 8.181, 20.312], [-2.401, 7.58, 20.253], [-5.196, 12.779, 20.191]]}}, {"contact_face": "(110)", "contact_strains_percent": [6.2, 0.1], "area_angstrom2": 96.5, "formula": "As54Au32Ga48Mg37", "electron_barrier_eV": 0.62, "hole_barrier_eV": 0.6, "interface_energy_J_per_m2": 0.86, "k_mesh": [4, 2, 1], "largest_force_eV_per_angstrom": 0.042, "relaxation_settled": true, "thickest_mixed_layer_angstrom": 0.0, "contact_atoms": 69, "contact_atoms_over_3.6_angstrom_from_the_semiconductors": 45, "structure_from_the_learned_potential": {"lattice_angstrom": [[8.019, 0.0, 0.0], [0.0, 12.029, 0.0], [2.018, 4.629, 37.673]], "species": ["Mg", "Mg", "Mg", "Mg", "Mg", "Mg", "Au", "Au", "Au", "Au", "Au", "Au", "Au", "Au", "Au", "Mg", "Mg", "Au", "Au", "Mg", "Mg", "Mg", "Mg", "Mg", "As", "As", "Mg", "As", "As", "As", "As", "Ga", "Ga", "Ga", "Ga", "Ga", "Ga", "As", "As", "As", "As", "As", "As", "Ga", "Ga", "Ga", "Ga", "Ga", "Ga", "As", "As", "As", "As", "As", "As", "Ga", "Ga", "Ga", "Ga", "Ga", "Ga", "As", "As", "As", "As", "As", "As", "Ga", "Ga", "Ga", "Ga", "Ga", "Ga", "As", "As", "As", "As", "As", "As", "Ga", "Ga", "Ga", "Ga", "Ga", "Ga", "As", "As", "As", "As", "As", "As", "Ga", "Ga", "Ga", "Ga", "Ga", "Ga", "As", "As", "As", "As", "As", "As", "Ga", "Ga", "Ga", "Ga", "Ga", "Ga", "As", "As", "As", "As", "As", "As", "Ga", "Ga", "Ga", "Ga", "Ga", "Ga", "As", "As", "As", "As", "As", "As", "Mg", "Mg", "Mg", "Mg", "Mg", "Mg", "Au", "Au", "Au", "Au", "Au", "Au", "Mg", "Au", "Mg", "Au", "Mg", "Au", "Mg", "Mg", "Au", "Au", "Au", "Au", "Au", "Au", "Mg", "Mg", "Mg", "Mg", "Mg", "Mg", "Au", "Au", "Au", "Au", "Au", "Au", "Mg", "Mg", "Mg", "Mg", "Mg", "Mg"], "cartesian_positions_angstrom": [[7.667, 6.065, -16.027], [7.682, 0.07, -15.964], [2.45, 4.028, -16.082], [4.89, 8.212, -15.978], [4.985, 2.006, -15.918], [2.321, 10.03, -15.727], [7.65, 3.14, -15.856], [7.692, 9.029, -15.724], [4.966, 11.101, -15.741], [2.421, 0.725, -15.753], [5.18, 4.807, -15.722], [2.212, 7.308, -15.652], [6.226, 7.115, -14.014], [1.156, 5.045, -14.014], [6.398, 1.054, -13.815], [1.138, 2.114, -13.851], [3.718, 6.085, -13.768], [0.981, 11.375, -13.631], [3.858, 3.252, -13.681], [6.3, 10.152, -13.555], [3.738, 12.054, -13.31], [0.751, 7.9, -13.241], [6.65, 4.068, -13.178], [1.988, 4.029, -11.627], [4.214, 10.061, -11.586], [0.218, 9.964, -11.58], [5.484, 7.843, -11.583], [7.949, 2.023, -11.499], [3.873, 1.904, -11.456], [7.908, 5.995, -11.445], [3.909, 5.849, -11.174], [2.18, 10.025, -10.099], [6.173, 10.215, -10.065], [5.942, 2.029, -10.055], [1.89, 1.859, -9.917], [1.875, 6.15, -9.803], [6.01, 5.818, -9.782], [6.04, 8.058, -8.608], [6.076, 0.063, -8.547], [1.934, 3.987, -8.516], [2.043, 11.938, -8.525], [2.006, 8.139, -8.49], [5.994, 3.877, -8.419], [4.05, 8.035, -7.122], [4.057, 12.02, -7.115], [7.998, 8.053, -7.106], [0.03, 12.018, -7.097], [3.947, 3.999, -7.078], [8.014, 3.981, -7.039], [4.003, 1.988, -5.678], [4.01, 6.025, -5.693], [4.022, 10.025, -5.685], [8.031, 1.978, -5.657], [8.015, 6.028, -5.689], [8.007, 10.029, -5.67], [6.015, 10.024, -4.253], [6.015, 2.005, -4.253], [6.015, 6.015, -4.253], [2.005, 10.024, -4.253], [2.005, 2.005, -4.253], [2.005, 6.015, -4.253], [6.015, 0.0, -2.835], [6.015, 4.01, -2.835], [6.015, 8.019, -2.835], [2.005, 12.029, -2.835], [2.005, 4.01, -2.835], [2.005, 8.019, -2.835], [0.0, 8.019, -1.418], [0.0, 0.0, -1.418], [0.0, 4.01, -1.418], [4.01, 8.019, -1.418], [4.01, 0.0, -1.418], [4.01, 4.01, -1.418], [0.0, 10.024, 0.0], [0.0, 2.005, 0.0], [0.0, 6.015, 0.0], [4.01, 10.024, 0.0], [4.01, 2.005, 0.0], [4.01, 6.015, 0.0], [2.005, 6.015, 1.418], [2.005, 10.024, 1.418], [2.005, 2.005, 1.418], [6.015, 6.015, 1.418], [6.015, 10.024, 1.418], [6.015, 2.005, 1.418], [2.005, 8.019, 2.835], [2.005, 12.029, 2.835], [2.005, 4.01, 2.835], [6.015, 8.019, 2.835], [6.015, 12.029, 2.835], [6.015, 4.01, 2.835], [4.01, 4.01, 4.253], [4.01, 8.019, 4.253], [4.01, 0.0, 4.253], [8.019, 4.01, 4.253], [8.019, 8.019, 4.253], [8.019, 0.0, 4.253], [4.003, 6.012, 5.664], [4.01, 10.03, 5.67], [4.004, 2.006, 5.672], [8.023, 6.011, 5.683], [8.024, 10.019, 5.676], [8.016, 2.007, 5.686], [6.0, 6.012, 7.075], [6.014, 10.032, 7.082], [2.01, 10.029, 7.093], [2.015, 6.006, 7.103], [2.009, 2.019, 7.102], [6.0, 2.012, 7.097], [2.087, 8.02, 8.503], [6.029, 8.013, 8.496], [6.01, 12.027, 8.503], [1.999, 0.008, 8.524], [1.982, 4.007, 8.546], [5.952, 4.027, 8.518], [0.041, 8.042, 9.838], [-0.009, 0.078, 9.937], [7.95, 4.066, 9.912], [4.008, 11.926, 9.93], [4.092, 7.989, 9.992], [3.978, 3.962, 10.002], [0.128, 10.017, 11.354], [0.091, 6.097, 11.378], [7.772, 2.114, 11.462], [3.9, 1.865, 11.466], [4.041, 5.986, 11.581], [4.12, 9.983, 11.534], [2.068, 7.909, 12.292], [6.104, 0.209, 12.505], [5.582, 3.216, 12.906], [1.927, 4.581, 12.535], [2.046, 10.996, 12.861], [6.209, 6.458, 13.054], [6.302, 9.484, 12.997], [1.799, 1.77, 12.946], [0.347, 12.008, 14.844], [2.866, 9.199, 14.804], [5.886, 4.651, 15.117], [0.646, 5.792, 14.798], [0.217, 8.806, 14.882], [5.756, 1.419, 15.03], [0.211, 2.888, 14.94], [2.967, 3.668, 14.92], [3.327, 6.428, 14.849], [5.573, 7.959, 15.195], [3.049, 0.846, 15.127], [5.538, 10.74, 15.236], [7.216, 3.574, 17.468], [7.085, 9.686, 17.314], [4.413, 5.955, 17.325], [1.732, 1.913, 17.328], [4.309, 11.885, 17.374], [1.72, 7.597, 17.187], [4.477, 2.896, 17.142], [4.279, 8.821, 17.399], [1.79, 4.752, 17.216], [7.116, 0.682, 17.294], [1.708, 10.721, 17.015], [7.114, 6.589, 17.059], [5.643, 1.766, 19.433], [5.877, 7.705, 19.391], [3.117, 3.727, 19.513], [0.411, 11.668, 19.408], [3.09, 10.067, 19.459], [0.372, 5.761, 19.441], [3.001, 0.841, 19.599], [3.087, 6.69, 19.625], [0.406, 2.689, 19.698], [5.783, 10.754, 19.659], [0.499, 8.713, 19.465], [5.745, 4.739, 19.535]]}, "structure_relaxed_in_r2scan": {"lattice_angstrom": [[8.019, 0.0, 0.0], [0.0, 12.029, 0.0], [2.006, 4.629, 37.714]], "species": ["Mg", "Mg", "Mg", "Mg", "Mg", "Mg", "Au", "Au", "Au", "Au", "Au", "Au", "Au", "Au", "Au", "Mg", "Mg", "Au", "Au", "Mg", "Mg", "Mg", "Mg", "Mg", "As", "As", "Mg", "As", "As", "As", "As", "Ga", "Ga", "Ga", "Ga", "Ga", "Ga", "As", "As", "As", "As", "As", "As", "Ga", "Ga", "Ga", "Ga", "Ga", "Ga", "As", "As", "As", "As", "As", "As", "Ga", "Ga", "Ga", "Ga", "Ga", "Ga", "As", "As", "As", "As", "As", "As", "Ga", "Ga", "Ga", "Ga", "Ga", "Ga", "As", "As", "As", "As", "As", "As", "Ga", "Ga", "Ga", "Ga", "Ga", "Ga", "As", "As", "As", "As", "As", "As", "Ga", "Ga", "Ga", "Ga", "Ga", "Ga", "As", "As", "As", "As", "As", "As", "Ga", "Ga", "Ga", "Ga", "Ga", "Ga", "As", "As", "As", "As", "As", "As", "Ga", "Ga", "Ga", "Ga", "Ga", "Ga", "As", "As", "As", "As", "As", "As", "Mg", "Mg", "Mg", "Mg", "Mg", "Mg", "Au", "Au", "Au", "Au", "Au", "Au", "Mg", "Au", "Mg", "Au", "Mg", "Au", "Mg", "Mg", "Au", "Au", "Au", "Au", "Au", "Au", "Mg", "Mg", "Mg", "Mg", "Mg", "Mg", "Au", "Au", "Au", "Au", "Au", "Au", "Mg", "Mg", "Mg", "Mg", "Mg", "Mg"], "cartesian_positions_angstrom": [[7.679, 6.046, -16.059], [7.705, 0.064, -16.001], [2.469, 4.023, -16.083], [4.855, 8.24, -16.001], [4.999, 2.029, -15.929], [2.309, 10.048, -15.7], [7.682, 3.141, -15.911], [7.696, 9.002, -15.767], [4.958, 11.176, -15.745], [2.417, 0.756, -15.773], [5.183, 4.822, -15.702], [2.215, 7.289, -15.64], [6.228, 7.128, -14.071], [1.15, 5.046, -14.019], [6.413, 1.007, -13.815], [1.144, 2.141, -13.859], [3.722, 6.09, -13.742], [0.956, 11.426, -13.603], [3.886, 3.241, -13.671], [6.305, 10.143, -13.597], [3.718, 12.021, -13.283], [0.742, 7.881, -13.23], [6.657, 4.056, -13.184], [1.985, 4.043, -11.64], [4.246, 10.061, -11.544], [0.224, 9.934, -11.576], [5.496, 7.824, -11.647], [7.903, 2.024, -11.516], [3.837, 1.884, -11.448], [7.895, 6.003, -11.415], [3.892, 5.867, -11.148], [2.191, 10.011, -10.105], [6.19, 10.205, -10.049], [5.909, 2.042, -10.064], [1.858, 1.86, -9.928], [1.859, 6.167, -9.795], [5.99, 5.834, -9.775], [6.05, 8.065, -8.591], [6.069, 0.073, -8.543], [1.92, 3.99, -8.521], [2.033, 11.94, -8.528], [2.007, 8.148, -8.468], [5.979, 3.883, -8.417], [4.058, 8.037, -7.121], [4.051, 12.022, -7.12], [7.998, 8.056, -7.095], [0.025, 12.022, -7.1], [3.932, 3.997, -7.086], [8.004, 3.978, -7.043], [4.002, 1.99, -5.675], [4.009, 6.024, -5.69], [4.021, 10.028, -5.678], [8.03, 1.978, -5.651], [8.016, 6.027, -5.683], [8.009, 10.037, -5.66], [6.015, 10.024, -4.253], [6.015, 2.005, -4.253], [6.015, 6.015, -4.253], [2.005, 10.024, -4.253], [2.005, 2.005, -4.253], [2.005, 6.015, -4.253], [6.015, 0.0, -2.835], [6.015, 4.01, -2.835], [6.015, 8.019, -2.835], [2.005, 12.029, -2.835], [2.005, 4.01, -2.835], [2.005, 8.019, -2.835], [0.0, 8.019, -1.418], [0.0, 0.0, -1.418], [0.0, 4.01, -1.418], [4.01, 8.019, -1.418], [4.01, 0.0, -1.418], [4.01, 4.01, -1.418], [0.0, 10.024, 0.0], [0.0, 2.005, 0.0], [0.0, 6.015, 0.0], [4.01, 10.024, 0.0], [4.01, 2.005, 0.0], [4.01, 6.015, 0.0], [2.005, 6.015, 1.418], [2.005, 10.024, 1.418], [2.005, 2.005, 1.418], [6.015, 6.015, 1.418], [6.015, 10.024, 1.418], [6.015, 2.005, 1.418], [2.005, 8.019, 2.835], [2.005, 12.029, 2.835], [2.005, 4.01, 2.835], [6.015, 8.019, 2.835], [6.015, 12.029, 2.835], [6.015, 4.01, 2.835], [4.01, 4.01, 4.253], [4.01, 8.019, 4.253], [4.01, 0.0, 4.253], [8.019, 4.01, 4.253], [8.019, 8.019, 4.253], [8.019, 0.0, 4.253], [4.0, 6.015, 5.664], [4.012, 10.033, 5.671], [4.003, 2.008, 5.674], [8.023, 6.014, 5.681], [8.022, 10.021, 5.673], [8.015, 2.012, 5.68], [6.0, 6.016, 7.081], [6.016, 10.038, 7.092], [2.008, 10.042, 7.097], [2.013, 6.012, 7.111], [2.003, 2.02, 7.106], [6.004, 2.017, 7.104], [2.086, 8.035, 8.5], [6.03, 8.02, 8.498], [6.018, 12.038, 8.512], [1.987, 0.018, 8.523], [1.976, 4.012, 8.546], [5.949, 4.034, 8.519], [0.043, 8.046, 9.848], [-0.004, 0.078, 9.972], [7.948, 4.063, 9.927], [4.0, 11.946, 9.916], [4.092, 7.993, 9.991], [3.972, 3.968, 10.004], [0.161, 10.01, 11.361], [0.096, 6.103, 11.366], [7.755, 2.124, 11.472], [3.901, 1.881, 11.431], [4.035, 6.002, 11.561], [4.097, 10.02, 11.475], [2.085, 7.927, 12.28], [6.067, 0.207, 12.494], [5.548, 3.176, 12.953], [1.919, 4.571, 12.526], [2.057, 10.976, 12.879], [6.209, 6.437, 13.039], [6.275, 9.439, 12.94], [1.803, 1.766, 12.944], [0.372, 12.002, 14.868], [2.856, 9.148, 14.818], [5.879, 4.673, 15.1], [0.636, 5.752, 14.851], [0.201, 8.815, 14.85], [5.753, 1.366, 15.05], [0.203, 2.869, 14.914], [2.964, 3.657, 14.907], [3.362, 6.382, 14.795], [5.587, 7.949, 15.191], [3.047, 0.843, 15.123], [5.54, 10.702, 15.201], [7.208, 3.575, 17.426], [7.076, 9.662, 17.294], [4.41, 5.963, 17.31], [1.728, 1.899, 17.33], [4.336, 11.863, 17.37], [1.71, 7.621, 17.179], [4.475, 2.896, 17.114], [4.274, 8.819, 17.387], [1.798, 4.752, 17.254], [7.138, 0.652, 17.303], [1.709, 10.716, 17.053], [7.115, 6.585, 17.069], [5.652, 1.788, 19.413], [5.866, 7.693, 19.413], [3.128, 3.666, 19.563], [0.391, 11.678, 19.466], [3.113, 10.035, 19.491], [0.35, 5.776, 19.489], [3.014, 0.814, 19.602], [3.092, 6.67, 19.621], [0.383, 2.701, 19.698], [5.787, 10.742, 19.658], [0.487, 8.723, 19.474], [5.734, 4.75, 19.536]]}}], "notes_on_the_results": {"notes": ["in cells 1, 2, 3 and 4 the two interfaces together are rich in the semiconductor's anions, as the search could choose among a face's endings and add atoms; a real contact with fewer to draw on could have another barrier", "the search could add or remove atoms at the chemical potentials given, as if from a reservoir, and the interface energy includes what that gained; had the two crystals been their only source, with pure elements left over, the same cells would give 1.36 J/m², or less if those elements reacted in turn", "the calculated gap is 0.2 to 0.4 eV narrower than the measured one"]}, "run_times": ["structure search with the learned potential PET-MAD, 4 runs (159 to 171 atoms): 573 to 656 s each on 16 vCPUs (AMD EPYC).", "r²SCAN relaxation in our DFT code, 4 runs (159 to 171 atoms): 194 to 613 s each on 16 vCPUs (AMD EPYC, Intel Xeon).", "r²SCAN single point in our DFT code (168 atoms): 1,110 s on 16 vCPUs (AMD EPYC).", "r²SCAN single point in our DFT code, 3 runs (159 to 171 atoms): 132 to 275 s each on 60 vCPUs (AMD EPYC, Intel Xeon)."]}